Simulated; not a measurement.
{"formula": "SrCa(O2)2", "space_group": "C2/m", "property": "Seebeck coefficient against doping and temperature", "of": {"carriers": "holes"}, "method": {"name": "Boltzmann equation at a constant relaxation time, on HSE06's bands with spin–orbit coupling, as our own script fitted them to its levels and r²SCAN's", "program": "The DFT code and BoltzTraP2 26.3.1", "known_error": "In our only tests with gaps over 1 eV in r²SCAN, on three oxides and TiCoSb, whose gaps reach 2.2 eV, it fell short of all 14 measured coefficients, typically by a third."}, "notes": ["BoltzTraP2 interpolated the bands from 665 k-points that symmetry leaves distinct, and misses further points near the edges by about 1 meV.", "Each mass is that of one parabolic band with as many holes and the same conductivity or Seebeck coefficient.", "The values without an axis are for grains of all orientations side by side. In so low a symmetry the axes are the conductivity's principal ones, which are found anew at each doping and temperature.", "While one sign of carrier conducts, the coefficient depends on how the relaxation time changes with energy, and not on its length. The second set of values has scattering in proportion to the density of states, which in doped crystals missed measurements by more, nearly always falling short, and sometimes had the wrong sign.", "Doping only moves the Fermi level in the static crystal's bands, which is crude at 10²¹ per cm³. Phonon drag and polarons are left out, and whether the crystal can be so doped or so heated isn't calculated.", "The remaining notes are on the crystal's structure and ground state.", "The gap in r²SCAN is typically 20 to 30% too narrow, by our tests."], "caution": "Some of these results are doubtful; see the notes after them.", "structure": {"cell": {"a": 6.164, "b": 4.777, "c": 5.591, "beta": 92.58}, "sites": [["Sr", "2a", 0, 0, 0], ["Ca", "2d", 0, 0.5, 0.5], ["O", "4i", 0.1102, 0, 0.452], ["O", "4i", 0.4127, 0, 0.0882]], "relaxed_in": "r²SCAN", "starting_structure": "a calculated one from the Open Quantum Materials Database"}, "values": {"net_doping_per_cm3": [1e+18, 1e+19, 1e+20, 1e+21], "seebeck_coefficient_microvolt_per_K": {"300 K": [712, 514, 318, 139], "600 K": [795, 597, 399, 206], "900 K": [833, 635, 436, 240]}, "seebeck_coefficient_with_scattering_by_density_of_states_microvolt_per_K": {"300 K": [646, 448, 256, 95], "600 K": [750, 552, 355, 173], "900 K": [805, 607, 410, 219]}, "seebeck_coefficient_by_axis_microvolt_per_K": {"best conducting": {"300 K": [700, 502, 306, 130], "600 K": [782, 584, 386, 194], "900 K": [820, 622, 424, 227]}, "second": {"300 K": [753, 555, 357, 167], "600 K": [829, 630, 432, 235], "900 K": [856, 658, 460, 260]}, "third": {"300 K": [717, 519, 322, 136], "600 K": [792, 594, 396, 203], "900 K": [840, 642, 444, 250]}}, "conductivity_over_relaxation_time_1e18_per_ohm_m_s": {"300 K": [0.012, 0.12, 1.2, 11], "600 K": [0.011, 0.11, 1.1, 10], "900 K": [0.0097, 0.097, 0.96, 9.4]}, "conductivity_over_relaxation_time_by_axis_1e18_per_ohm_m_s": {"best conducting": {"300 K": [0.025, 0.24, 2.4, 22], "600 K": [0.02, 0.2, 2.0, 19], "900 K": [0.017, 0.17, 1.7, 16]}, "second": {"300 K": [0.0064, 0.065, 0.66, 7.8], "600 K": [0.0079, 0.079, 0.8, 8.3], "900 K": [0.0082, 0.082, 0.82, 8.3]}, "third": {"300 K": [0.0044, 0.044, 0.44, 4.4], "600 K": [0.004, 0.04, 0.4, 3.8], "900 K": [0.0036, 0.036, 0.36, 3.5]}}, "fermi_level_below_the_valence_band_top_eV": {"300 K": [-0.15, -0.09, -0.02, 0.06], "600 K": [-0.35, -0.23, -0.11, 0.02], "900 K": [-0.58, -0.4, -0.22, -0.03]}, "conductivity_mass_in_electron_masses": {"300 K": [2.4, 2.4, 2.4, 2.5], "600 K": [2.6, 2.6, 2.6, 2.7], "900 K": [2.9, 2.9, 2.9, 3.0]}, "seebeck_mass_in_electron_masses": {"300 K": [5.4, 5.4, 5.5, 5.5], "600 K": [5.2, 5.2, 5.2, 5.1], "900 K": [4.6, 4.6, 4.6, 4.5]}, "highest_power_factor_over_relaxation_time_1e10_W_per_m_K2_s": {"300 K": 22, "600 K": 44, "900 K": 54}, "doping_at_that_power_factor_per_cm3": {"300 K": 9e+20, "600 K": 1e+21, "900 K": 1e+21}, "seebeck_coefficient_at_that_power_factor_microvolt_per_K": {"300 K": 144, "600 K": 206, "900 K": 240}, "gap_of_these_bands_eV": 4.4}, "ground_state": {"method": "r²SCAN", "program": "dft", "energy_above_hull_meV_per_atom": 37, "magnetic_order": "none"}, "notes_on_the_results": {"notes": ["The bands are r²SCAN's, corrected by a fit to HSE06's own levels at 72 k-points. Near the edges the fit misses a point that is left out of it by about 4 meV, on average.", "The bands have a gap of 4.40 eV, against a gap of 2.93 eV in r²SCAN with spin–orbit coupling.", "Within 0.3 eV of their top, the valence bands have maxima at the zone-boundary point k = (1, 0, 0) (one valley) and at the zone-boundary point k = (0.5, 0.5, −0.5) (2 valleys, 0.02 eV lower). Here k is in the reciprocal axes of the conventional cell. Valleys with a barrier of under 15 meV between them count as one.", "The highest power factor is sought among the dopings of 10¹⁷ to 10²¹ per cm³ that give the coefficient the carriers' own sign, and leave the Fermi level within 0.5 eV of the gap. At 600 and 900 K it is still rising at one of those limits.", "The remaining notes are on the crystal's structure and ground state.", "Another structure of this formula, one from OQMD in space group C2, lies 19 meV per atom below the crystal."]}, "run_times": {"this_property": ["r²SCAN+SOC single point with band energies, 4 runs (6 atoms, 100 k-points): from 7 s (bands at 141 k-points) to 13 s (bands at 147 k-points) on 16 vCPUs, summing to 43 s.", "r²SCAN+SOC single point with band energies (6 atoms, 100 k-points, bands at 24 k-points): 19 s on 4 vCPUs (Intel Xeon).", "Gaussian-process model of a hybrid's correction to the bands, 3 runs: 3 s each on 4 vCPUs (AMD EPYC), summing to 9 s.", "HSE06+SOC single point with band energies, 2 runs (6 atoms, 75 k-points, light settings): 15 s (bands at 20 k-points) and 17 s (bands at 28 k-points) on 16 vCPUs (AMD EPYC).", "BoltzTraP2, band interpolation and Boltzmann transport (6 atoms, 5 bands, 665 irreducible k-points): 13 s on 4 vCPUs (AMD EPYC).", "BoltzTraP2, band interpolation and search for valleys (6 atoms, 5 bands, 665 irreducible k-points): 8 s on 4 vCPUs (AMD EPYC).", "Together these used 23 vCPU-minutes."]}}